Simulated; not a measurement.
{"formula": "Y8RhAg2", "space_group": "C2/m", "property": "orbital make-up of the electronic states", "method": {"name": "r²SCAN, with Löwdin's projections of the states", "program": "our DFT code", "known_error": "In our tests on 61 crystals, our DFT code and VASP agreed within 0.05 eV on a centre and 1 point on a share nine times in ten, but another choice of orbitals often changes a share by 10 to 60% of itself, and typically moves a centre by 0.1 eV, or by 0.3 for an early metal's d and 0.7 for a metal's p."}, "notes": ["Our DFT code projects the states on free atoms' orbitals, made orthogonal by Löwdin's method, and our own script averages over energy, so counts and shares are approximate.", "A shell's centre is the mean energy of the middle 80% of its filled states, over all its element's atoms, and its marks are the means around their 10% and 90% points. Its count includes its share of the bonds, so a formally empty shell has one too.", "Energies are from the Fermi level, and states are counted down to −12 eV, or −17 for Y 4d. A shell may have gaps between its marks, so its centre is a mean and needn't be a level. Weight in a distant band can pull a mark far out, and the centre too.", "Densities of states are of both spins, and are converged to about 5%, except beside narrow peaks and in dips. Those at the Fermi level are averaged over about 0.1 eV, so beside a steep edge they take in its tail.", "The rest of the states lies in shells that aren't named, such as most elements' outer s, or in no orbital, as between the atoms. Most metals' empty p shells aren't projected on, so their neighbours' counts and shares take in part of that weight.", "The d shell of Y is wide enough to take in part of the neighbours' states, so its weight in the filled states and at the Fermi level can be too high."], "caution": "The crystal's structure or ground state is in some doubt; see the notes after the results.", "values": {"filled_shells": {"Y 4d": {"electrons_per_atom": 2.1, "centre_eV": -1.33, "lower_mark_eV": -3.5, "upper_mark_eV": -0.2}, "Rh 4d": {"electrons_per_atom": 8.4, "centre_eV": -2.66, "lower_mark_eV": -2.9, "upper_mark_eV": -2.0}, "Ag 4d": {"electrons_per_atom": 9.7, "centre_eV": -5.23, "lower_mark_eV": -5.3, "upper_mark_eV": -5.1}}, "states_at_the_fermi_level_per_eV_per_atom": 0.68, "mean_states_per_eV_per_atom_in_ranges_from_the_fermi_level": {"−1.5 to 0 eV": 0.81, "−0.3 to 0 eV": 0.79, "0 to 0.3 eV": 0.66, "0 to 1.5 eV": 1.19}, "shares_at_the_fermi_level_percent": {"Y 4d": 77, "Rh 4d": 3, "Ag 4d": 1, "the rest": 19}, "states_at_the_fermi_level_per_eV_per_atom_of_its_element": {"Y 4d": 0.72, "Rh 4d": 0.25, "Ag 4d": 0.045}}, "structure": {"cell": {"a": 17.542, "b": 5.248, "c": 6.824, "beta": 107.63}, "sites": [["Y", "4i", 0.0892, 0, 0.4317], ["Y", "4i", 0.1607, 0, 0.9704], ["Y", "4i", 0.3003, 0, 0.6867], ["Y", "4i", 0.4711, 0, 0.2091], ["Rh", "2a", 0, 0, 0], ["Ag", "4i", 0.316, 0, 0.2803]], "relaxed_in": "r²SCAN", "starting_structure": "a calculated one from the Alexandria database"}, "ground_state": {"method": "r²SCAN", "program": "our DFT code", "energy_above_hull_meV_per_atom": 43, "magnetic_order": "ferromagnetic", "kind_of_order_is_decided_in_this_method": false}, "notes_on_the_results": {"notes": ["Within 1.5 eV of the Fermi level the density of states, per eV and atom and averaged over about 0.1 eV, is highest (1.56) at +1.40 eV. Within 1.5 eV of the Fermi level it is lowest (0.46) at −1.35 eV.", "The remaining notes are on the crystal's structure and ground state.", "The magnetic order is undecided, since a rougher run with opposed spins, which are slight within the atomic spheres, ended near or below parallel spins and wasn't followed up. DFT often gives a metal weak moments that the real one lacks, so this one's may not be real."]}, "run_times": {"this_property": ["Our DFT code, r²SCAN single point with density of states (11 atoms, 294 k-points, 1,690-point k-mesh for the density of states, spin-polarised): 2.6 min on 16 vCPUs (AMD EPYC)."]}}